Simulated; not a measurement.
{"formula": "Sr2YBiO6", "space_group": "P2_1/c", "property": "dielectric response", "method": {"name": "r²SCAN perturbation theory, at 0 K", "program": "dft", "known_error": "In our tests of r²SCAN on salts of Pb or Bi, without spin–orbit coupling, the static permittivity was typically 17% from the measured one and up to 68% (12 crystals), and no electronic permittivity under 10 was compared with a measurement."}, "notes": ["The indices and the reflectance, at normal incidence, hold well below the gap and above the vibrations, and the polarisability is by Clausius and Mossotti's relation. A single permittivity is a mean over directions, and the single index and the reflectance follow from the mean electronic permittivity. The principal indices are listed lowest first, and the birefringence is their spread.", "Tensors have x along a and y in the plane of a and b, and a Born tensor is that of the atom at its site's listed position, with a row for each direction of the field. An element's sites are numbered in the structure's order.", "The listed frequencies are harmonic, at Γ and transverse, with each degenerate set given once. Stability away from Γ wasn't calculated.", "The remaining notes are on the crystal's structure and ground state.", "The gap in r²SCAN is typically 20 to 30% too narrow, by our tests."], "caution": "The crystal's structure or ground state is in some doubt; see the notes after the results.", "structure": {"cell": {"a": 5.891, "b": 6.006, "c": 10.24, "beta": 124.98}, "sites": [["Sr", "4e", 0.2609, 0.0429, 0.75], ["Y", "2a", 0, 0, 0], ["Bi", "2d", 0.5, 0, 0.5], ["O", "4e", 0.1676, 0.0312, 0.2585], ["O", "4e", 0.2616, 0.7001, 0.047], ["O", "4e", 0.353, 0.2151, 0.0497]], "relaxed_in": "r²SCAN", "starting_structure": "a calculated one from the Alexandria database"}, "values": {"static_permittivity": 18.2, "electronic_permittivity": 4.16, "ionic_permittivity": 14.1, "refractive_index": 2.04, "principal_refractive_indices": [2.031, 2.041, 2.044], "birefringence": 0.013, "reflectance_below_the_gap": 0.117, "electronic_polarisability_Å3_per_formula_unit": 18.2, "static_permittivity_tensor": [[16.6, 0, 0.2], [0, 17.1, 0], [0.2, 0, 21.0]], "electronic_permittivity_tensor": [[4.17, 0, -0.01], [0, 4.18, 0], [-0.01, 0, 4.12]], "born_charges_e": [{"site": "Sr", "mean": 2.46, "tensor": [[2.51, -0.12, -0.07], [-0.17, 2.46, 0.01], [0.04, 0.07, 2.4]]}, {"site": "Y", "mean": 4.33, "tensor": [[4.3, -0.36, 0.58], [0.3, 4.38, 0.08], [-0.45, 0.23, 4.31]]}, {"site": "Bi", "mean": 4.76, "tensor": [[4.72, -0.21, -0.36], [0.16, 4.79, -0.07], [0.25, -0.11, 4.76]]}, {"site": "O1", "mean": -2.33, "tensor": [[-1.96, -0.06, -0.09], [-0.15, -1.76, 0.03], [-0.04, 0, -3.29]]}, {"site": "O2", "mean": -2.34, "tensor": [[-2.58, 0.75, 0.01], [0.72, -2.61, 0.06], [0.04, 0.03, -1.83]]}, {"site": "O3", "mean": -2.32, "tensor": [[-2.49, -0.7, 0.04], [-0.76, -2.68, 0.1], [0.05, 0.14, -1.81]]}], "infrared_active_frequencies_cm-1": [81, 91, 102, 104, 116, 122, 123, 140, 145, 179, 198, 204, 210, 215, 216, 226, 230, 234, 241, 266, 293, 299, 308, 322, 346, 349, 418, 523, 524, 529, 534, 538, 544], "permittivity_that_each_adds": [0.05, 1.15, 0.33, 0.39, 0.0, 0.13, 1.55, 1.1, 0.8, 0.28, 0.0, 0.91, 1.3, 0.44, 0.49, 0.0, 0.11, 0.09, 0.11, 1.63, 0.01, 0.33, 0.86, 0.84, 0.0, 0.02, 0.03, 0.05, 0.04, 0.37, 0.33, 0.02, 0.32], "other_optical_frequencies_cm-1": [108, 110, 116, 119, 135, 144, 155, 179, 179, 218, 260, 266, 300, 325, 364, 371, 375, 407, 507, 511, 512, 636, 662, 666], "highest_polar_longitudinal_frequency_cm-1": 646}, "ground_state": {"method": "r²SCAN", "program": "dft", "energy_above_hull_meV_per_atom": 0, "magnetic_order": "none"}, "notes_on_the_results": {"notes": ["Of the 14.1 that the ions add to the mean permittivity, 1.63 comes from the vibration at 266 cm⁻¹ (kinetic energy 67% O and 25% Bi), 1.55 from that at 123 cm⁻¹ (51% Sr, 28% Bi and 12% O) and 1.30 from that at 210 cm⁻¹ (58% Y, 29% O and 11% Bi). The lowest vibration that adds 0.1 or more is at 91 cm⁻¹ (56% Bi, 23% O and 17% Sr), and adds 1.15. The polar vibrations' mean frequency, weighted by what each adds and taken over inverse squares, is 160 cm⁻¹.", "The lowest optical vibration's kinetic energy is 41% Bi, 35% Sr and 18% O, and the highest one's 100% O.", "The structure's symmetry forbids piezoelectricity.", "The remaining notes are on the crystal's structure and ground state.", "Learned potentials relaxed some other structures of this formula and put them higher, and DFT didn't calculate them, so one may still be lower."]}, "run_times": {"this_property": ["r²SCAN DFPT Γ-point phonons, permittivity and Born charges with their ground state (20 atoms, 60 k-points, further k-points of its own for the field's response): 79 s on 16 vCPUs (AMD EPYC)."]}}